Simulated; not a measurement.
{"formula": "Sn3GeTe4", "space_group": "R3m", "property": "phonon spectrum", "method": {"name": "harmonic phonons by finite displacements in r²SCAN+rVV10", "program": "The DFT code for the forces and phonopy 4.13 for the interpolation, with our own scripts for the force constants and sums", "known_error": "In our tests of r²SCAN on insulators without moments, the highest optical frequency at Γ, without any longitudinal shift, was typically 1.3% from the measured one (91 crystals) and the entropy at 298 K 1.2% (62), with nine in ten within about 6 and 4%, but one soft polar mode was 30% too low."}, "notes": ["The force constants are from frozen waves at 4 distinct wavevectors, on a superlattice that is at least 12 Å across.", "The sums over the modes are given whether or not the crystal survives to each temperature, and leave out anharmonicity and thermal expansion.", "An instability between the calculated wavevectors could be missed, as could a weak one to a uniform strain.", "The Debye temperature is that of a Debye spectrum with the same mean frequency, and can lie far from the usual one, which rests on the sound waves.", "The dispersion's lines are in the reciprocal axes of the conventional cell, and run from Γ up to the wave that doubles the primitive cell. A point with * is interpolated, which is least sure for the lowest branches, and can make a real mode imaginary. Without the LO–TO splitting, its longitudinal modes may be too low at ζ = 0, and any interpolated point is less sure.", "Wavevectors q are in the reciprocal axes of the conventional cell.", "The values leave out spin–orbit coupling.", "The remaining notes are on the crystal's structure and ground state.", "The ground state's two gaps alone don't show whether spin–orbit coupling has inverted the bands.", "With spin–orbit coupling a gap in r²SCAN+rVV10 is usually too narrow, unless the bands are inverted, so it needn't be nearer the real one than the gap without."], "caution": "Some of these results are doubtful; see the notes after them.", "structure": {"cell": {"a": 8.819, "c": 11.111}, "sites": [["Sn", "9b", 0.1669, 0.8331, 0], ["Ge", "3a", 0, 0, 0.6442], ["Te", "3a", 0, 0, 0.1822], ["Te", "9b", 0.1613, 0.8387, 0.518]], "relaxed_in": "r²SCAN+rVV10", "starting_structure": "an ordered model of a disordered alloy, made by putting other elements into a structure from the Materials Project or the Crystallography Open Database and relaxing it with the learned potential PET-OMat"}, "values": {"has_imaginary_modes": false, "highest_frequency_cm-1": 153, "optical_frequencies_at_gamma_cm-1": [35, 41, 41, 43, 43, 47, 50, 50, 60, 66, 66, 77, 81, 83, 83, 92, 96, 96, 105, 105, 135], "frequencies_at_zone_boundary_cm-1": {"q = (1/2, 0, 1/2)": [29, 31, 34, 35, 50, 51, 52, 55, 60, 77, 80, 81, 83, 85, 89, 92, 94, 95, 104, 116, 118, 118, 128, 148], "q = (0, 1/2, 1)": [41, 44, 44, 50, 52, 64, 70, 74, 85, 85, 91, 91, 92, 96, 98, 109, 110, 111, 114, 118, 127, 130, 146, 151], "q = (0, 0, 3/2)": [54, 54, 69, 73, 74, 74, 79, 79, 95, 95, 99, 100, 111, 112, 112, 116, 116, 118, 118, 119, 137, 152, 152, 153]}, "dispersion_cm-1": {"(ζ, 0, 0)": {"ζ = 0": [0, 0, 0, 35, 41, 41, 43, 43, 47, 50, 50, 60, 66, 66, 77, 81, 83, 83, 92, 96, 96, 105, 105, 135], "ζ = 3/8*": [32, 34, 42, 46, 50, 51, 55, 56, 62, 66, 66, 70, 79, 87, 88, 92, 95, 99, 102, 102, 110, 116, 125, 140], "ζ = 3/4*": [46, 49, 58, 61, 63, 66, 67, 69, 77, 85, 87, 91, 97, 99, 103, 104, 105, 108, 111, 117, 125, 135, 141, 149], "ζ = 9/8*": [48, 50, 61, 64, 64, 68, 69, 74, 84, 85, 89, 92, 100, 100, 105, 106, 108, 111, 113, 115, 126, 138, 144, 149], "ζ = 3/2": [41, 44, 44, 50, 52, 64, 70, 74, 85, 85, 91, 91, 92, 96, 98, 109, 110, 111, 114, 118, 127, 130, 146, 151]}, "(ζ, ζ, 0)": {"ζ = 0": [0, 0, 0, 35, 41, 41, 43, 43, 47, 50, 50, 60, 66, 66, 77, 81, 83, 83, 92, 96, 96, 105, 105, 135], "ζ = 1/6*": [18, 33, 40, 42, 44, 50, 51, 53, 56, 59, 62, 63, 73, 81, 85, 88, 92, 94, 96, 102, 104, 112, 120, 138], "ζ = 1/4*": [26, 40, 43, 43, 52, 54, 60, 61, 65, 70, 71, 74, 81, 87, 91, 95, 99, 101, 105, 106, 112, 119, 130, 141], "ζ = 1/3*": [33, 42, 44, 47, 54, 59, 66, 67, 74, 78, 82, 84, 87, 91, 93, 103, 105, 107, 109, 114, 120, 125, 139, 145], "ζ = 1/2": [41, 44, 44, 50, 52, 64, 70, 74, 85, 85, 91, 91, 92, 96, 98, 109, 110, 111, 114, 118, 127, 130, 146, 151]}, "(0, 0, ζ)": {"ζ = 0": [0, 0, 0, 35, 41, 41, 43, 43, 47, 50, 50, 60, 66, 66, 77, 81, 83, 83, 92, 96, 96, 105, 105, 135], "ζ = 3/8*": [25, 25, 35, 43, 47, 47, 52, 52, 56, 58, 58, 66, 73, 73, 82, 88, 88, 91, 97, 99, 99, 114, 114, 138], "ζ = 3/4*": [43, 43, 57, 58, 58, 58, 66, 66, 75, 75, 75, 82, 92, 92, 95, 98, 98, 106, 107, 107, 112, 131, 131, 144], "ζ = 9/8*": [51, 51, 67, 69, 70, 70, 75, 75, 89, 89, 92, 95, 106, 107, 107, 111, 111, 114, 114, 116, 130, 146, 146, 150], "ζ = 3/2": [54, 54, 69, 73, 74, 74, 79, 79, 95, 95, 99, 100, 111, 112, 112, 116, 116, 118, 118, 119, 137, 152, 152, 153]}}, "density_of_states": {"bin_width_cm-1": 10, "percent_of_modes": [0, 0, 1, 3, 10, 11, 10, 8, 11, 12, 12, 9, 4, 3, 5, 1]}, "mean_frequency_cm-1": 86, "mean_frequency_by_element_cm-1": {"Sn": 78, "Ge": 106, "Te": 86}, "debye_temperature_of_the_mean_frequency_K": 165, "widest_gap_cm-1": 0, "zero_point_energy_meV_per_atom": 16.0, "vibrational_free_energy_meV_per_atom": {"50 K": 14, "100 K": 5, "200 K": -28, "298 K": -73, "600 K": -256, "1000 K": -559}, "vibrational_entropy_J_per_K_mol_atoms": {"50 K": 10.0, "100 K": 23.2, "200 K": 39.2, "298 K": 49.0, "600 K": 66.2, "1000 K": 79.0}, "isochoric_heat_capacity_J_per_K_mol_atoms": {"50 K": 15.4, "100 K": 21.8, "200 K": 24.1, "298 K": 24.5, "600 K": 24.8, "1000 K": 24.9}, "isochoric_specific_heat_at_298_K_J_per_g_K": 0.209, "mean_on_site_force_constant_N_per_m": {"Sn": 48, "Ge": 55, "Te": 62}, "rms_displacement_along_one_axis_at_298_K_Å": {"Sn": 0.125, "Ge": 0.136, "Te": 0.113}, "rms_displacement_along_one_axis_at_0_K_Å": {"Sn": 0.046, "Ge": 0.052, "Te": 0.042}, "rms_displacement_by_axis_at_298_K_Å": {"Sn": {"c": 0.123, "perpendicular to c": 0.125}, "Ge": {"c": 0.127, "perpendicular to c": 0.141}, "Te": {"c": 0.117, "perpendicular to c": 0.111}}}, "ground_state": {"method": "r²SCAN+rVV10", "program": "dft", "energy_above_hull_meV_per_atom": 19, "magnetic_order": "none"}, "notes_on_the_results": {"notes": ["No Born charges could be had, so the LO–TO splitting is left out near Γ, and the top of each band of modes may be too low. So may the highest frequency, and any gap between the bands may be too wide or not be real.", "The zone's boundary is listed only where a wave doubles the cell. The softest mode there has 46% of its kinetic energy on Sn and 46% on Te, and moves the atoms mostly perpendicular to c. Sn moves furthest.", "The spectrum has no gap wider than 6 cm⁻¹.", "The remaining notes are on the crystal's structure and ground state.", "In r²SCAN+rVV10, a gap as narrow as this crystal's is often half the real one, or less."]}, "run_times": {"this_property": ["r²SCAN+rVV10 single point (8 atoms, 256 k-points): 21 s on 4 vCPUs (AMD EPYC).", "r²SCAN+rVV10 single point, 46 runs: from 14 s (8 atoms, 256 k-points) to 44 s (16 atoms, 128 k-points) on 16 vCPUs (AMD EPYC), summing to 25 min.", "phonopy, phonon spectrum and thermal properties from given force constants (8 atoms): 2 s on 4 vCPUs (AMD EPYC).", "phonopy, phonon density of states from given force constants (8 atoms): 2 s on 4 vCPUs (Intel Xeon).", "phonopy, phonon dispersion from given force constants (8 atoms): 2 s on 4 vCPUs (Intel Xeon).", "Together these used 6.6 vCPU-hours."]}}